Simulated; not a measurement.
{"formula": "Eu3Ni4Ga4", "space_group": "I-43m", "property": "optical response and colour of a metal", "method": {"name": "r²SCAN", "program": "dft", "known_error": "In our tests on 21 metals, its reflectance near 633 nm missed the measured one by 4 percentage points in the median, but by 19 to 28 in copper, TiN and AuAl₂, and in an earlier test by 38 in VN."}, "notes": ["The spectrum is that of independent particles, without local fields or spin–orbit coupling. The free electrons' damping isn't calculated, but taken as 0.1 eV. The transitions between bands are smeared by 0.1 eV, and their lifetimes, which would smooth peaks and dips, are left out.", "A reflectance is a flat surface's at normal incidence, and the colour is that of its mirror reflection in daylight. They and ε are means over polarisations. The film is free-standing and has that mean ε, and the sunlight is AM1.5G. The sphere is far smaller than the wavelength, and a value for a range is a mean over photon energy. The dip is the lowest clear local minimum from 390 to 750 nm, and its place is only rough.", "The lowest plasmon is taken as the first energy at which ε₁ rises through zero with an ε₂ under 2, or under 5 if that zero is sharp. The strongest peak of energy loss can lie far higher. Over 8 eV ε₁ often grazes zero, so the plasmon can be many eV wide, and another zero could have counted. Its energy hasn't been tested against measurement.", "The remaining notes are on the crystal's structure and ground state.", "r²SCAN puts Eu's filled 4f levels too high, which narrows the gap of a compound of divalent Eu or closes it, and its volume can be 5% too small.", "A non-collinear magnetic order, of which none was calculated, may be lower.", "r²SCAN can choose the wrong magnetic order in a metal."], "caution": "Some of these results are doubtful; see the notes after them.", "structure": {"cell": {"a": 7.412}, "sites": [["Eu", "6b", 0, 0.5, 0.5], ["Ni", "8c", 0.121, 0.121, 0.121], ["Ga", "8c", 0.3038, 0.3038, 0.3038]], "relaxed_in": "r²SCAN", "starting_structure": "a measured one from the Crystallography Open Database"}, "values": {"unscreened_plasma_energy_of_free_electrons_eV": 1.93, "lowest_plasmon_eV": 13.22, "interband_onset_eV": null, "reflectance_percent": {"450 nm": 44, "550 nm": 51, "633 nm": 47, "650 nm": 46}, "permittivity_at_633_nm": {"ε1": 2.0, "ε2": 15}, "dip_in_reflectance": {"wavelength_nm": 670, "reflectance_percent": 45}, "interband_ε2": {"0.5 eV": 109, "0.75 eV": 65, "1 eV": 33, "1.25 eV": 15, "1.5 eV": 15, "2 eV": 15, "3 eV": 11, "5 eV": 5.6}, "colour_CIELAB": {"L*": 76, "a*": -4, "b*": 5, "C*": 6}, "sunlight_absorbed_by_an_opaque_piece_percent": 43, "daylight_through_a_10_nm_film_percent": 30, "absorption_of_a_small_sphere_in_water_um2_per_um3": {"400 to 700 nm": 20, "700 to 1350 nm": 8.1}, "mean_interband_ε2_from_800_to_2500_nm": 42}, "ground_state": {"method": "r²SCAN", "program": "dft", "energy_above_hull_meV_per_atom": 0, "magnetic_order": "antiferromagnetic", "kind_of_order_is_decided_in_this_method": false}, "notes_on_the_results": {"notes": ["The mean ε₁ first rises through zero at 1.74 eV, but with an ε₂ of 13 that is too damped to count as a plasmon. The lowest zero that is sharp, or has little loss, is the plasmon at 13.22 eV.", "The mean ε₂ of the transitions between bands is already over 1 at 0.3 eV, the lowest energy that is looked at, so no onset is given. A clear window, in which it stays under 1 just above the plasmon, is looked for only where the plasmon lies under 5 eV.", "The absorption of a small sphere of it in water has no strong, clear peak between 0.5 and 5 eV, but rises to 86 μm² per μm³ by 5 eV. The sphere's plasmon needs ε₁ near −3.5 and a small ε₂.", "From 2.93 eV to 3.06 eV, ε₁ is negative for one polarisation and positive for another, and that is the widest of several such stretches. But to count as hyperbolic it has to be larger in size than ε₂ in both, and no such range is 0.05 eV wide. Within that stretch it comes nearest at 3.05 eV, where ε is −0.13 + 11i along b and 0.12 + 11i along a.", "These are the figures of the magnetic order that is given, and can change much with that order. The plasma energy and colour can be far off if the moments are false. Its magnetic order, with its orbitals, has less symmetry than the structure, and so adds to any difference between polarisations. Domains, or warmth, would average that part out. r²SCAN misplaces the f levels of Eu, so the transitions from or to them are unreliable.", "The remaining notes are on the crystal's structure and ground state.", "The magnetic order is undecided, since the lowest states are too close to rank with confidence."]}, "run_times": {"this_property": ["r²SCAN single point with independent-particle optics (22 atoms, 256 k-points, 230 empty bands, spin-polarised): 2.4 h on 16 vCPUs (AMD EPYC)."]}}